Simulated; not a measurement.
{"material": "amorphous SiO₂/largely crystalline HfO₂ with an oxide layer of 75% Nb and 25% Lu", "family": "dipole layers between amorphous silica and largely crystalline hafnia", "design": {"dopant": "Lu", "codopant": "Nb", "share": 75}, "added_cations_1e14_per_cm2": {"Lu": 1.81, "Nb": 5.44}, "method": "Learned potentials made this structure. NEP89 quenched the two films, and PET-MAD relaxed them, and then, with every mass set to 25 u, melted the middle of the stack at 5000 K, held it at 3200 K for 4.5 ps, cooled it to 1400 K in 9 ps and then to 100 K, and relaxed it. r²SCAN at 500 eV (PAW, Γ point, dipole correction) then relaxed it for up to 12 steps, towards 0.12 eV/Å. Atoms tagged 0 stayed where the potentials put them, and those tagged 2 moved as one body. The undoped stacks' and crystalline oxides' values were calculated beforehand in the DFT code, with the same PAW files. A threshold shift is the vacuum step of a blank, which is the same stack with a layer of HfO₂, less this stack's.", "check_against_measurements": "This method missed its check: for six elements, differences between mean shifts were 0.32 V off, where 0.25 was allowed and predicting no change gives 0.44. That supports a large change's direction, and not its size. The other quantities are unchecked. No measured shift was compared for Lu. No measured shift was compared for Nb.", "limits": "There is no silicon channel, gate metal or fixed charge, and the layer was put at the interface by hand. The potentials have no explicit long-range electrostatics. PET-MAD's energies favour large dipoles more than r²SCAN's do, so it probably exaggerates differences between layers. The slab's free faces can set its gap. The melt's height is fixed by an assumed volume for each oxide, which the added thickness mostly repeats.", "note": "This is one small glass. Its step scatters from glass to glass by 0.6 to 1.2 V, depending on the layer, so only the mean of many is a prediction. A state's shares are as the DFT code divides it among the atoms, and another division would give other shares.", "zero_of_the_shifts": "The blank only adds HfO₂ to HfO₂, which should shift nothing, yet its vacuum step lies 0.26 ± 0.05 V from that of the stack with no layer, for an unknown cause. So the zero of these shifts is unsure by about that much, and those from the blank were mostly more negative than the measured ones. This layer's mean shift is negative from the blank and positive from the stack with no layer, so the calculation doesn't show which way it moves a threshold.", "threshold_shift_of_all_cells_V": {"mean": -0.07, "standard_error": 0.066, "cells": 128, "mean_from_the_stack_with_no_layer": 0.194}, "r2SCAN": {"vacuum_step_hafnia_less_silica_eV": -0.348, "slab_gap_eV": 2.633, "highest_filled_state_shares": {"Si": 0.0, "O": 0.94, "Hf": 0.06, "Nb": 0.0, "Lu": 0.0}, "lowest_empty_state_shares": {"Si": 0.0, "O": 0.31, "Hf": 0.03, "Nb": 0.65, "Lu": 0.02}, "threshold_shift_V": -1.196, "largest_force_left_eV_per_angstrom": 0.074, "dopants": {"Lu": {"effective_coordination_number": 5.85, "oxygen_bond_angstrom": 2.21, "share_of_its_oxygens_on_Si": 0.4, "share_of_its_oxygens_on_Hf": 0.5}, "Nb": {"effective_coordination_number": 4.73, "oxygen_bond_angstrom": 1.923, "share_of_its_oxygens_on_Si": 0.31, "share_of_its_oxygens_on_Hf": 0.42}}, "Si_O_Si_bridges": 42, "oxygens_on_one_Si": 12, "O_O_bonds": 0}, "structure_from_the_learned_potentials": {"cell_angstrom": [10.5, 10.5, 29.0], "elements": "Si O Si Si Si O O O O Si O O Si O O O O O Si O O Si O O Si Si O Si O Si O O O O Si O O Si O Si O O O Si Si O Si Si Si O Si O O O Si O O O O O O O O Si O O O O O Si O O Hf O Hf O O O O O O Hf O O O Hf Hf O Hf O O Hf Hf Hf O O Hf O Hf O O Hf Hf Hf O Hf O O O Hf O O Hf Hf Hf O O O O O O Hf O O Hf O O O O O O O O O O Hf O O Hf Hf O O O O O O Nb O Nb O O O O O O O O Nb Nb O O O O Nb O Lu O Nb O Lu", "tags": "00001001110001000001110011011001110110111000011011000011100110111100100022121212221221212222211121112112212222112212212112211122222111111211111111111111111111111111111111", "positions_angstrom": [[8.664, 9.329, 6.014], [10.185, 8.838, 5.953], [7.684, 6.596, 5.867], [7.259, 2.282, 8.293], [9.671, 10.19, 12.838], [2.057, 10.131, 5.935], [5.978, 1.662, 7.499], [10.291, 4.084, 12.166], [1.522, 6.144, 12.018], [2.852, 2.357, 8.904], [9.453, 3.037, 5.02], [3.985, 9.291, 7.41], [4.941, 5.082, 6.04], [8.911, 0.909, 12.029], [10.035, 4.465, 7.269], [1.264, 8.725, 7.999], [8.048, 9.364, 7.534], [1.68, 3.224, 8.066], [7.469, 8.053, 8.334], [6.852, 6.322, 12.798], [3.271, 7.581, 9.25], [3.368, 10.494, 10.67], [6.226, 5.941, 5.524], [8.746, 0.332, 5.404], [5.268, 4.454, 9.027], [2.075, 6.85, 13.424], [8.416, 2.32, 7.178], [7.48, 1.121, 11.248], [4.092, 3.344, 9.164], [5.539, 1.998, 5.954], [4.389, 0.881, 5.683], [9.442, 6.298, 11.413], [0.461, 7.567, 9.963], [7.671, 1.457, 9.653], [3.386, 0.126, 6.725], [2.821, 1.527, 10.367], [0.604, 4.894, 9.755], [2.026, 5.938, 5.888], [8.826, 9.585, 14.099], [5.489, 9.451, 12.275], [6.731, 3.739, 8.835], [6.88, 1.986, 5.031], [7.811, 8.13, 5.266], [4.512, 8.522, 8.712], [0.859, 4.606, 8.183], [5.394, 1.973, 14.31], [6.156, 3.03, 13.37], [1.22, 8.806, 6.377], [0.328, 5.325, 11.289], [5.242, 5.427, 10.336], [9.922, 4.499, 5.64], [8.8, 5.603, 5.245], [1.813, 5.718, 7.489], [5.887, 7.891, 8.193], [9.535, 7.794, 10.701], [9.918, 4.31, 14.818], [6.625, 10.259, 11.42], [4.932, 5.23, 7.644], [3.539, 5.602, 5.422], [2.057, 9.551, 10.462], [9.764, 1.797, 15.177], [0.9, 5.006, 5.124], [5.123, 7.98, 11.7], [1.799, 8.317, 9.44], [8.21, 8.018, 9.784], [9.719, 8.942, 11.788], [4.967, 3.49, 5.73], [1.839, 7.519, 5.635], [7.43, 3.676, 14.205], [8.409, 1.913, 5.607], [7.998, 6.759, 7.482], [3.024, 1.074, 7.968], [6.2, 5.223, 22.454], [7.312, 3.473, 22.163], [4.526, 0.249, 19.772], [10.033, 10.471, 21.966], [4.104, 2.485, 16.735], [7.642, 1.724, 23.977], [7.08, 1.692, 16.332], [4.833, 1.72, 23.929], [10.032, 3.466, 21.962], [3.536, 10.47, 23.552], [9.273, 2.088, 17.616], [2.064, 10.47, 22.16], [7.313, 10.475, 22.164], [1.806, 8.782, 17.964], [0.948, 1.72, 22.443], [2.667, 7.389, 19.207], [0.95, 8.72, 22.445], [2.391, 8.721, 23.975], [2.391, 1.723, 23.969], [8.788, 3.47, 23.55], [0.95, 5.219, 22.444], [1.896, 3.33, 19.597], [0.911, 1.736, 20.333], [1.257, 9.789, 16.061], [6.201, 8.724, 22.452], [9.016, 4.976, 16.993], [10.339, 6.88, 19.748], [8.677, 1.763, 20.12], [4.784, 10.473, 21.969], [4.352, 6.683, 19.883], [0.458, 1.188, 16.755], [8.787, 10.473, 23.552], [7.644, 5.222, 23.98], [9.912, 0.302, 19.941], [10.085, 1.721, 23.922], [4.834, 5.222, 23.928], [2.062, 6.97, 22.162], [6.197, 1.724, 22.453], [3.059, 10.055, 18.735], [6.038, 1.651, 20.324], [3.536, 6.97, 23.554], [3.534, 3.47, 23.553], [7.43, 1.589, 18.605], [10.031, 6.969, 21.962], [4.834, 8.72, 23.925], [5.659, 8.721, 20.121], [2.391, 5.22, 23.974], [1.89, 1.712, 15.272], [5.903, 5.333, 20.387], [8.79, 6.971, 23.553], [7.644, 8.727, 23.979], [3.534, 4.751, 19.475], [5.193, 3.539, 19.801], [0.217, 7.218, 17.67], [4.783, 6.971, 21.969], [10.086, 5.219, 23.919], [4.783, 3.471, 21.97], [2.063, 3.472, 22.157], [10.086, 8.716, 23.921], [0.812, 5.119, 20.207], [1.368, 4.936, 16.749], [5.633, 0.399, 18.034], [7.416, 8.79, 16.613], [7.128, 8.408, 18.667], [0.505, 8.695, 20.228], [7.312, 6.974, 22.169], [2.292, 10.15, 14.471], [8.543, 3.168, 16.018], [6.746, 2.354, 11.998], [8.429, 7.161, 19.364], [8.75, 6.869, 14.865], [5.398, 7.019, 18.095], [6.515, 3.344, 18.369], [4.558, 9.816, 9.751], [2.596, 3.627, 16.029], [1.003, 6.51, 14.608], [5.157, 6.057, 12.194], [0.352, 10.329, 18.228], [4.005, 4.994, 16.214], [2.171, 8.468, 13.449], [6.148, 9.266, 13.752], [1.577, 2.663, 17.695], [4.102, 10.362, 15.395], [3.65, 6.362, 13.437], [5.2, 4.224, 12.863], [10.39, 5.94, 16.172], [7.503, 8.342, 14.852], [8.151, 10.023, 19.041], [4.055, 10.375, 12.185], [0.624, 0.352, 13.241], [2.214, 3.93, 14.299], [5.207, 1.196, 16.112], [3.1, 7.906, 16.489], [0.527, 2.679, 13.696], [5.894, 7.115, 15.263], [4.519, 6.759, 16.405], [3.582, 2.143, 19.768], [8.663, 5.288, 13.347]]}, "structure_after_r2SCAN": {"cell_angstrom": [10.5, 10.5, 29.0], "elements": "Si O Si Si Si O O O O Si O O Si O O O O O Si O O Si O O Si Si O Si O Si O O O O Si O O Si O Si O O O Si Si O Si Si Si O Si O O O Si O O O O O O O O Si O O O O O Si O O Hf O Hf O O O O O O Hf O O O Hf Hf O Hf O O Hf Hf Hf O O Hf O Hf O O Hf Hf Hf O Hf O O O Hf O O Hf Hf Hf O O O O O O Hf O O Hf O O O O O O O O O O Hf O O Hf Hf O O O O O O Nb O Nb O O O O O O O O Nb Nb O O O O Nb O Lu O Nb O Lu", "tags": "00001001110001000001110011011001110110111000011011000011100110111100100022121212221221212222211121112112212222112212212112211122222111111211111111111111111111111111111111", "positions_angstrom": [[8.664, 9.329, 6.014], [10.185, 8.838, 5.953], [7.684, 6.596, 5.867], [7.259, 2.282, 8.293], [9.578, 10.125, 12.69], [2.057, 10.131, 5.935], [5.978, 1.662, 7.499], [10.201, 3.975, 12.002], [1.661, 5.894, 11.875], [2.838, 2.357, 8.895], [9.453, 3.037, 5.02], [3.985, 9.291, 7.41], [4.941, 5.082, 6.04], [8.756, 0.903, 12.036], [10.035, 4.465, 7.269], [1.264, 8.725, 7.999], [8.048, 9.364, 7.534], [1.68, 3.224, 8.066], [7.469, 8.053, 8.334], [6.864, 6.232, 12.462], [3.278, 7.57, 9.239], [3.308, 10.497, 10.623], [6.226, 5.941, 5.524], [8.746, 0.332, 5.404], [5.256, 4.433, 9.009], [1.985, 6.685, 13.307], [8.416, 2.32, 7.178], [7.366, 1.085, 11.19], [4.109, 3.301, 9.137], [5.539, 1.998, 5.954], [4.389, 0.881, 5.683], [9.516, 6.294, 11.446], [0.494, 7.48, 9.922], [7.665, 1.422, 9.616], [3.386, 0.126, 6.725], [2.772, 1.537, 10.354], [0.531, 4.862, 9.709], [2.026, 5.938, 5.888], [8.821, 9.35, 13.894], [5.403, 9.425, 12.204], [6.734, 3.74, 8.838], [6.88, 1.986, 5.031], [7.811, 8.13, 5.266], [4.512, 8.522, 8.712], [0.859, 4.606, 8.183], [5.097, 1.874, 14.08], [5.934, 2.939, 13.239], [1.22, 8.806, 6.377], [0.327, 5.244, 11.247], [5.167, 5.423, 10.292], [9.922, 4.499, 5.64], [8.8, 5.603, 5.245], [1.813, 5.718, 7.489], [5.887, 7.891, 8.193], [9.557, 7.73, 10.63], [9.752, 4.019, 14.598], [6.521, 10.211, 11.303], [4.932, 5.23, 7.644], [3.539, 5.602, 5.422], [2.011, 9.557, 10.403], [9.616, 1.546, 14.892], [0.9, 5.006, 5.124], [4.986, 7.947, 11.675], [1.801, 8.287, 9.424], [8.196, 7.898, 9.764], [9.678, 9.023, 11.515], [4.967, 3.49, 5.73], [1.839, 7.519, 5.635], [7.222, 3.517, 14.079], [8.409, 1.913, 5.607], [7.998, 6.759, 7.482], [3.024, 1.074, 7.968], [5.833, 4.873, 21.993], [6.944, 3.123, 21.703], [4.182, -0.065, 19.355], [9.666, 10.121, 21.505], [3.93, 2.178, 16.57], [7.275, 1.374, 23.517], [6.916, 1.311, 15.96], [4.466, 1.37, 23.469], [9.665, 3.116, 21.501], [3.168, 10.12, 23.092], [9.078, 1.68, 17.338], [1.696, 10.12, 21.7], [6.946, 10.125, 21.703], [1.57, 8.434, 17.499], [0.581, 1.37, 21.982], [2.392, 7.086, 18.793], [0.583, 8.37, 21.985], [2.024, 8.371, 23.515], [2.023, 1.373, 23.508], [8.42, 3.12, 23.09], [0.582, 4.869, 21.983], [1.601, 3.031, 19.242], [0.596, 1.387, 19.867], [1.119, 9.529, 15.645], [5.833, 8.374, 21.991], [8.926, 4.611, 16.813], [9.998, 6.548, 19.349], [8.364, 1.354, 19.816], [4.417, 10.123, 21.509], [4.09, 6.369, 19.375], [0.295, 0.866, 16.424], [8.42, 10.123, 23.092], [7.277, 4.871, 23.519], [9.646, -0.075, 19.493], [9.718, 1.371, 23.461], [4.467, 4.872, 23.468], [1.695, 6.62, 21.701], [5.83, 1.374, 21.992], [2.77, 9.766, 18.246], [5.711, 1.322, 19.872], [3.169, 6.619, 23.093], [3.166, 3.12, 23.092], [7.184, 1.202, 18.296], [9.663, 6.619, 21.501], [4.466, 8.37, 23.465], [5.321, 8.346, 19.702], [2.023, 4.87, 23.514], [1.79, 1.469, 14.983], [5.58, 4.978, 19.91], [8.422, 6.621, 23.093], [7.276, 8.377, 23.518], [3.242, 4.407, 18.944], [4.898, 3.203, 19.287], [-0.04, 6.949, 17.307], [4.415, 6.621, 21.508], [9.718, 4.868, 23.458], [4.415, 3.121, 21.51], [1.696, 3.122, 21.696], [9.718, 8.366, 23.461], [0.502, 4.796, 19.774], [1.301, 4.726, 16.461], [5.387, 0.019, 17.659], [7.286, 8.552, 16.31], [6.807, 8.067, 18.281], [0.16, 8.362, 19.822], [6.945, 6.624, 21.708], [2.204, 9.978, 14.127], [8.362, 2.852, 15.82], [6.544, 2.314, 11.844], [8.097, 6.808, 18.93], [8.643, 6.589, 14.661], [5.117, 6.762, 17.559], [6.34, 2.993, 17.944], [4.518, 9.83, 9.732], [2.487, 3.345, 15.778], [0.811, 6.28, 14.334], [5.111, 6.027, 12.13], [0.076, 9.916, 17.772], [3.961, 4.659, 15.868], [1.994, 8.285, 13.123], [6.123, 9.235, 13.633], [1.332, 2.41, 17.318], [3.986, 10.08, 15.065], [3.581, 6.306, 13.568], [5.057, 4.215, 12.772], [10.241, 5.605, 15.912], [7.444, 8.112, 14.594], [7.872, 9.657, 18.662], [3.956, 10.337, 12.149], [0.558, 0.259, 12.96], [2.108, 3.706, 14.049], [5.041, 0.916, 15.833], [2.87, 7.552, 16.052], [0.414, 2.485, 13.458], [5.857, 6.876, 14.814], [4.319, 6.467, 15.784], [3.27, 1.8, 19.382], [8.539, 5.048, 13.159]]}, "run_times": ["melt and quench of 2 cells with the learned potential PET-MAD, 64 runs (170 atoms): 2,197 to 5,024 s each on 4 vCPUs (AMD EPYC, Intel Xeon).", "r²SCAN relaxation, 128 runs (170 atoms): 110 to 1,292 s each on 16 vCPUs (AMD EPYC, Intel Xeon).", "HSE06 single point, 4 runs (170 atoms): 473 to 808 s each on 16 vCPUs (AMD EPYC, Intel Xeon)."]}